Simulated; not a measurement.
{"material": "amorphous Al₀.₈Zr₀.₂O₁.₆ on 3C-SiC", "family": "amorphous insulators on silicon, germanium and other cubic channels", "design": {"channel": "3C-SiC", "host": "Al", "guest": "Zr", "share": 0.2, "nitrogen": 0}, "what": "one periodic stack of amorphous Al₀.₈Zr₀.₂O₁.₆ and 3C-SiC(001), with two interfaces", "formula": "Al28Zr7C60O76Si70", "method": "A stack is periodic, with two abrupt interfaces on 3C-SiC(001), and has no native oxide, interlayer, hydrogen or fixed charge. Both of the channel's faces end in Si. The insulator has just enough extra anions to take the electrons of the faces' cut bonds. The insulator was melted and quenched between the faces by the learned potential PET-MAD, with every mass set to 25 u, under restraints that keep the channel whole, its back bonds free of anions, the anions apart and the film unpolarised. Then r²SCAN relaxed it for up to about eight steps at one k-point, with the channel's inner planes held, and lined up the two sides by the potentials at their atoms. The insulator's edges are medians over 6 cells of the glass alone, which PET-MAD quenched and r²SCAN relaxed. They are from PBE0 with 1/ε∞ of exact exchange, in one snapshot of PET-MAD's zero-point and 300 K vibrations. The channel's edges are HSE06's at r²SCAN's lattice, with the valence edge raised as spin–orbit coupling raises r²SCAN's. The code is our DFT code, but for the channel's lattice and spin–orbit shift and the glass's ε∞, which are VASP's.", "check_against_measurements": {"summary": "This method failed its check, against internal photoemission from one group on 12 channels and photoemission from seven groups on silicon. Between channels, a change in the insulator's conduction edge over the channel's valence edge was 0.68 eV off (root mean square), where 0.5 was allowed and predicting no change gives 0.70. A change of insulator was 0.69 eV off for electrons, against 0.64, and 0.87 for holes, against 0.92. Without silica, both were about twice as far off as predicting no change. Against internal photoemission, the conduction edges of insulators other than silica lay 0.5 eV too low on silicon, on average, and 0.5 eV too high on germanium. Barriers for holes were 0.7 eV too high on average, and Al₂O₃'s and HfO₂'s on silicon 0.9 to 2.3 eV too high. Nine of the alloy channels weren't compared, SiGe among them. The channel's gap, which the barrier for electrons subtracts, is unchecked, as are the density, the permittivity and the bonds.", "properties": {}}, "caveats": ["The potential feels no long-range field, and it sets where the ions near the interface end up, and so the interface's dipole. Melting eight pairs again in r²SCAN moved their mean barriers by up to 0.7 eV, and the standard errors leave that out.", "A stack has a gap if r²SCAN gives it over 0.3 eV at its one k-point. The others are averaged in, and the mean is unsound if they are the majority.", "By our own rule, a cell is partly crystallised if its cations' strongest Bragg peak is over half a perfect crystal's. Glassy ones have 0.15 to 0.4 of it, and some lie between.", "The hybrid's gaps of these glasses can miss those of real films by about 2 eV either way. Silica's is 9.9 eV against a measured 8.9 (Afanas'ev and Stesmans, 2000)."], "this_stack": {"electron_barrier_ev": 2.191, "hole_barrier_ev": 2.507, "r2scan_gap_at_one_k_point_ev": 2.646}, "mean_of_all_stacks": {"electron_barrier_ev": 2.223, "hole_barrier_ev": 2.474, "percent_with_a_gap": 100.0}, "partly_crystallised": false, "strongest_bragg_peak_of_the_cations": 0.272, "mean_atom_of_the_channel_faces": {"bonds_to_insulator_anions": 2.0, "bonds_to_insulator_cations": 0.0, "bonds_along_the_face": 0.0, "share_with_under_four_bonds": 0.0}, "largest_force_left_ev_angstrom": 0.098, "quench_ps": 13.8, "structure_from_learned_potential": {"lattice_angstrom": [[8.708, 4.354, 0.0], [-4.354, 8.708, 0.0], [0.0, 0.0, 29.907]], "sites_fractional": [["Si", 0.0145, 0.007, 0.4334], ["Si", 0.2982, 0.1038, 0.4324], ["Si", 0.1769, 0.3944, 0.4317], ["Si", 0.4736, 0.4941, 0.4456], ["Si", 0.3743, 0.8194, 0.4449], ["Si", 0.7359, 0.9009, 0.4395], ["Si", 0.6027, 0.2019, 0.4358], ["Si", 0.8937, 0.2997, 0.4333], ["Si", 0.8208, 0.6042, 0.4369], ["Si", 0.0998, 0.7012, 0.4333], ["C", 0.2455, 0.2506, 0.3977], ["C", 0.3485, 0.9522, 0.3996], ["C", 0.4502, 0.6569, 0.4094], ["C", 0.5453, 0.3557, 0.4038], ["C", 0.6521, 0.0451, 0.4037], ["C", 0.7593, 0.7512, 0.401], ["C", 0.8501, 0.4525, 0.3991], ["C", 0.9503, 0.1514, 0.3985], ["C", 0.0545, 0.853, 0.3984], ["C", 0.1467, 0.5503, 0.3982], ["Si", 0.0978, 0.1995, 0.3619], ["Si", 0.2021, 0.9007, 0.3625], ["Si", 0.3023, 0.602, 0.3654], ["Si", 0.3994, 0.3021, 0.3638], ["Si", 0.5021, 0.9974, 0.3648], ["Si", 0.6012, 0.7014, 0.3675], ["Si", 0.6973, 0.4037, 0.3648], ["Si", 0.7995, 0.0988, 0.3638], ["Si", 0.9031, 0.8011, 0.3629], ["Si", 0.9981, 0.5002, 0.3622], ["C", 0.15, 0.05, 0.3276], ["C", 0.45, 0.15, 0.3276], ["C", 0.35, 0.45, 0.3276], ["C", 0.65, 0.55, 0.3276], ["C", 0.55, 0.85, 0.3276], ["C", 0.85, 0.95, 0.3276], ["C", 0.75, 0.25, 0.3276], ["C", 0.05, 0.35, 0.3276], ["C", 0.95, 0.65, 0.3276], ["C", 0.25, 0.75, 0.3276], ["Si", 0.0, 0.0, 0.2912], ["Si", 0.3, 0.1, 0.2912], ["Si", 0.2, 0.4, 0.2912], ["Si", 0.5, 0.5, 0.2912], ["Si", 0.4, 0.8, 0.2912], ["Si", 0.7, 0.9, 0.2912], ["Si", 0.6, 0.2, 0.2912], ["Si", 0.9, 0.3, 0.2912], ["Si", 0.8, 0.6, 0.2912], ["Si", 0.1, 0.7, 0.2912], ["C", 0.25, 0.25, 0.2548], ["C", 0.35, 0.95, 0.2548], ["C", 0.45, 0.65, 0.2548], ["C", 0.55, 0.35, 0.2548], ["C", 0.65, 0.05, 0.2548], ["C", 0.75, 0.75, 0.2548], ["C", 0.85, 0.45, 0.2548], ["C", 0.95, 0.15, 0.2548], ["C", 0.05, 0.85, 0.2548], ["C", 0.15, 0.55, 0.2548], ["Si", 0.1, 0.2, 0.2184], ["Si", 0.2, 0.9, 0.2184], ["Si", 0.3, 0.6, 0.2184], ["Si", 0.4, 0.3, 0.2184], ["Si", 0.5, 1.0, 0.2184], ["Si", 0.6, 0.7, 0.2184], ["Si", 0.7, 0.4, 0.2184], ["Si", 0.8, 0.1, 0.2184], ["Si", 0.9, 0.8, 0.2184], ["Si", 1.0, 0.5, 0.2184], ["C", 0.15, 0.05, 0.182], ["C", 0.45, 0.15, 0.182], ["C", 0.35, 0.45, 0.182], ["C", 0.65, 0.55, 0.182], ["C", 0.55, 0.85, 0.182], ["C", 0.85, 0.95, 0.182], ["C", 0.75, 0.25, 0.182], ["C", 0.05, 0.35, 0.182], ["C", 0.95, 0.65, 0.182], ["C", 0.25, 0.75, 0.182], ["Si", 0.0, 0.0, 0.1456], ["Si", 0.3, 0.1, 0.1456], ["Si", 0.2, 0.4, 0.1456], ["Si", 0.5, 0.5, 0.1456], ["Si", 0.4, 0.8, 0.1456], ["Si", 0.7, 0.9, 0.1456], ["Si", 0.6, 0.2, 0.1456], ["Si", 0.9, 0.3, 0.1456], ["Si", 0.8, 0.6, 0.1456], ["Si", 0.1, 0.7, 0.1456], ["C", 0.25, 0.25, 0.1092], ["C", 0.35, 0.95, 0.1092], ["C", 0.45, 0.65, 0.1092], ["C", 0.55, 0.35, 0.1092], ["C", 0.65, 0.05, 0.1092], ["C", 0.75, 0.75, 0.1092], ["C", 0.85, 0.45, 0.1092], ["C", 0.95, 0.15, 0.1092], ["C", 0.05, 0.85, 0.1092], ["C", 0.15, 0.55, 0.1092], ["Si", 0.0955, 0.201, 0.0712], ["Si", 0.2018, 0.9018, 0.0705], ["Si", 0.3025, 0.5991, 0.0744], ["Si", 0.3992, 0.2962, 0.0732], ["Si", 0.4949, 0.997, 0.0705], ["Si", 0.5984, 0.6995, 0.0729], ["Si", 0.7029, 0.3978, 0.0731], ["Si", 0.8033, 0.1008, 0.0714], ["Si", 0.8996, 0.802, 0.0737], ["Si", 0.9982, 0.503, 0.0743], ["C", 0.1415, 0.0535, 0.0308], ["C", 0.4428, 0.1479, 0.0333], ["C", 0.3527, 0.449, 0.0393], ["C", 0.652, 0.5482, 0.0384], ["C", 0.5443, 0.8441, 0.0332], ["C", 0.8492, 0.9474, 0.0357], ["C", 0.7563, 0.2511, 0.0332], ["C", 0.0464, 0.3586, 0.0372], ["C", 0.9494, 0.6529, 0.0381], ["C", 0.2561, 0.7443, 0.0365], ["Si", 0.9941, 0.9711, 0.9944], ["Si", 0.2813, 0.1308, 0.9935], ["Si", 0.1986, 0.4154, 0.0045], ["Si", 0.5077, 0.4806, 0.0039], ["Si", 0.4055, 0.76, 0.9952], ["Si", 0.6969, 0.9016, 0.0004], ["Si", 0.6006, 0.194, 0.0005], ["Si", 0.9003, 0.334, 0.9965], ["Si", 0.795, 0.6145, 0.003], ["Si", 0.1046, 0.6912, 0.0038], ["Zr", 0.7015, 0.9669, 0.8027], ["Al", 0.1427, 0.8704, 0.7346], ["O", 0.7178, 0.5537, 0.4743], ["O", 0.1025, 0.3872, 0.8685], ["O", 0.0037, 0.7599, 0.7166], ["O", 0.5516, 0.9906, 0.6556], ["O", 0.4526, 0.3135, 0.8565], ["O", 0.3123, 0.4308, 0.4618], ["O", 0.7487, 0.7559, 0.9749], ["O", 0.2742, 0.0818, 0.625], ["O", 0.4983, 0.5427, 0.7295], ["Al", 0.8684, 0.6999, 0.7497], ["O", 0.2662, 0.4776, 0.81], ["Al", 0.3737, 0.7775, 0.6935], ["O", 0.809, 0.3123, 0.8738], ["O", 0.1507, 0.5524, 0.9756], ["Al", 0.6387, 0.3407, 0.8551], ["O", 0.7912, 0.9304, 0.8591], ["O", 0.2572, 0.487, 0.6781], ["O", 0.6512, 0.3912, 0.5642], ["O", 0.2495, 0.2881, 0.9747], ["O", 0.8521, 0.574, 0.557], ["Al", 0.9104, 0.1083, 0.7209], ["O", 0.9515, 0.6484, 0.7988], ["O", 0.6325, 0.0987, 0.5265], ["O", 0.4435, 0.1618, 0.462], ["O", 0.8335, 0.4701, 0.6389], ["Al", 0.4514, 0.1845, 0.8066], ["O", 0.4202, 0.9155, 0.4865], ["O", 0.356, 0.2319, 0.5445], ["Al", 0.6402, 0.1509, 0.6606], ["O", 0.5545, 0.3409, 0.9747], ["O", 0.9186, 0.0153, 0.9484], ["O", 0.2315, 0.7459, 0.4633], ["O", 0.6445, 0.047, 0.9746], ["O", 0.7728, 0.5604, 0.7259], ["O", 0.5808, 0.6776, 0.5647], ["O", 0.3829, 0.7648, 0.6332], ["O", 0.0991, 0.9126, 0.8834], ["Zr", 0.0552, 0.4843, 0.7945], ["Al", 0.4543, 0.6133, 0.6046], ["O", 0.9641, 0.655, 0.461], ["O", 0.9258, 0.3389, 0.7891], ["Zr", 0.4695, 0.5328, 0.7956], ["O", 0.7559, 0.0523, 0.6965], ["Al", 0.1667, 0.0276, 0.839], ["O", 0.3688, 0.4686, 0.5841], ["O", 0.4969, 0.495, 0.5009], ["O", 0.1359, 0.3205, 0.6201], ["O", 0.4689, 0.2653, 0.6402], ["Al", 0.4452, 0.0807, 0.5216], ["Al", 0.3153, 0.2682, 0.6036], ["O", 0.8676, 0.0788, 0.7789], ["Al", 0.6662, 0.3863, 0.6252], ["Al", 0.2121, 0.0805, 0.6806], ["O", 0.3561, 0.8143, 0.948], ["Al", 0.6278, 0.6252, 0.6954], ["O", 0.3346, 0.9536, 0.8618], ["O", 0.8795, 0.9628, 0.462], ["O", 0.7503, 0.8376, 0.7533], ["O", 0.2756, 0.0635, 0.9452], ["Al", 0.3705, 0.8828, 0.8096], ["O", 0.724, 0.2037, 0.6129], ["O", 0.0377, 0.3456, 0.4583], ["Al", 0.404, 0.952, 0.6228], ["O", 0.9916, 0.1328, 0.8599], ["Zr", 0.8676, 0.6891, 0.6134], ["O", 0.9693, 0.2689, 0.9528], ["Zr", 0.0051, 0.4145, 0.5708], ["O", 0.4905, 0.0093, 0.7908], ["O", 0.668, 0.3212, 0.6883], ["O", 0.6366, 0.4955, 0.8281], ["O", 0.5387, 0.7811, 0.7112], ["O", 0.5603, 0.5343, 0.6465], ["Al", 0.7324, 0.2262, 0.5545], ["O", 0.2593, 0.1797, 0.8221], ["O", 0.6691, 0.8321, 0.4829], ["O", 0.4535, 0.3068, 0.7636], ["O", 0.8132, 0.8646, 0.5804], ["O", 0.4654, 0.6125, 0.9747], ["Al", 0.67, 0.5417, 0.5315], ["O", 0.2439, 0.2404, 0.7032], ["Al", 0.8402, 0.412, 0.6975], ["Zr", 0.4248, 0.371, 0.6994], ["O", 0.7404, 0.7484, 0.6639], ["O", 0.1958, 0.9186, 0.7898], ["O", 0.1562, 0.4485, 0.5322], ["O", 0.9026, 0.2673, 0.5434], ["O", 0.9503, 0.2642, 0.6939], ["Al", 0.9327, 0.9769, 0.8922], ["O", 0.0553, 0.6503, 0.6339], ["O", 0.1571, 0.0576, 0.4602], ["O", 0.8397, 0.4795, 0.974], ["O", 0.4525, 0.7295, 0.8072], ["O", 0.4575, 0.9611, 0.5681], ["Al", 0.8549, 0.2109, 0.8214], ["O", 0.2998, 0.939, 0.7004], ["O", 0.749, 0.254, 0.4602], ["O", 0.2427, 0.7074, 0.7251], ["O", 0.0622, 0.0212, 0.7085], ["Al", 0.1189, 0.6243, 0.6896], ["Al", 0.268, 0.3402, 0.8501], ["Al", 0.1187, 0.3532, 0.6803], ["O", 0.6598, 0.1863, 0.8203], ["Al", 0.2613, 0.916, 0.9141], ["O", 0.0651, 0.8265, 0.9746], ["Zr", 0.6456, 0.8799, 0.5465], ["Al", 0.3362, 0.419, 0.5274], ["O", 0.0344, 0.4841, 0.7189], ["Al", 0.6709, 0.8919, 0.693], ["Al", 0.9752, 0.2925, 0.8963]]}, "structure_after_r2scan": {"lattice_angstrom": [[8.708, 4.354, 0.0], [-4.354, 8.708, 0.0], [0.0, 0.0, 29.907]], "sites_fractional": [["Si", 0.0144, 0.006, 0.4332], ["Si", 0.2986, 0.1019, 0.4328], ["Si", 0.1777, 0.3943, 0.4322], ["Si", 0.4755, 0.4895, 0.4458], ["Si", 0.3741, 0.8159, 0.4445], ["Si", 0.736, 0.9, 0.439], ["Si", 0.6033, 0.2001, 0.4356], ["Si", 0.8942, 0.2991, 0.4333], ["Si", 0.8206, 0.6034, 0.4369], ["Si", 0.0993, 0.7006, 0.4329], ["C", 0.2464, 0.2499, 0.3984], ["C", 0.3491, 0.9507, 0.3997], ["C", 0.4511, 0.6546, 0.41], ["C", 0.5452, 0.3538, 0.4037], ["C", 0.6528, 0.0443, 0.4034], ["C", 0.7595, 0.7502, 0.4009], ["C", 0.8498, 0.4518, 0.3992], ["C", 0.9507, 0.151, 0.3986], ["C", 0.0545, 0.8524, 0.3982], ["C", 0.1467, 0.5493, 0.3983], ["Si", 0.0985, 0.1996, 0.3622], ["Si", 0.2023, 0.9006, 0.3627], ["Si", 0.3024, 0.6012, 0.3657], ["Si", 0.3992, 0.3015, 0.364], ["Si", 0.502, 0.9971, 0.3649], ["Si", 0.6013, 0.7007, 0.3677], ["Si", 0.6972, 0.4032, 0.3649], ["Si", 0.8, 0.0986, 0.3639], ["Si", 0.903, 0.8007, 0.363], ["Si", 0.998, 0.4999, 0.3624], ["C", 0.15, 0.05, 0.3276], ["C", 0.45, 0.15, 0.3276], ["C", 0.35, 0.45, 0.3276], ["C", 0.65, 0.55, 0.3276], ["C", 0.55, 0.85, 0.3276], ["C", 0.85, 0.95, 0.3276], ["C", 0.75, 0.25, 0.3276], ["C", 0.05, 0.35, 0.3276], ["C", 0.95, 0.65, 0.3276], ["C", 0.25, 0.75, 0.3276], ["Si", 0.0, 0.0, 0.2912], ["Si", 0.3, 0.1, 0.2912], ["Si", 0.2, 0.4, 0.2912], ["Si", 0.5, 0.5, 0.2912], ["Si", 0.4, 0.8, 0.2912], ["Si", 0.7, 0.9, 0.2912], ["Si", 0.6, 0.2, 0.2912], ["Si", 0.9, 0.3, 0.2912], ["Si", 0.8, 0.6, 0.2912], ["Si", 0.1, 0.7, 0.2912], ["C", 0.25, 0.25, 0.2548], ["C", 0.35, 0.95, 0.2548], ["C", 0.45, 0.65, 0.2548], ["C", 0.55, 0.35, 0.2548], ["C", 0.65, 0.05, 0.2548], ["C", 0.75, 0.75, 0.2548], ["C", 0.85, 0.45, 0.2548], ["C", 0.95, 0.15, 0.2548], ["C", 0.05, 0.85, 0.2548], ["C", 0.15, 0.55, 0.2548], ["Si", 0.1, 0.2, 0.2184], ["Si", 0.2, 0.9, 0.2184], ["Si", 0.3, 0.6, 0.2184], ["Si", 0.4, 0.3, 0.2184], ["Si", 0.5, 1.0, 0.2184], ["Si", 0.6, 0.7, 0.2184], ["Si", 0.7, 0.4, 0.2184], ["Si", 0.8, 0.1, 0.2184], ["Si", 0.9, 0.8, 0.2184], ["Si", 1.0, 0.5, 0.2184], ["C", 0.15, 0.05, 0.182], ["C", 0.45, 0.15, 0.182], ["C", 0.35, 0.45, 0.182], ["C", 0.65, 0.55, 0.182], ["C", 0.55, 0.85, 0.182], ["C", 0.85, 0.95, 0.182], ["C", 0.75, 0.25, 0.182], ["C", 0.05, 0.35, 0.182], ["C", 0.95, 0.65, 0.182], ["C", 0.25, 0.75, 0.182], ["Si", 0.0, 0.0, 0.1456], ["Si", 0.3, 0.1, 0.1456], ["Si", 0.2, 0.4, 0.1456], ["Si", 0.5, 0.5, 0.1456], ["Si", 0.4, 0.8, 0.1456], ["Si", 0.7, 0.9, 0.1456], ["Si", 0.6, 0.2, 0.1456], ["Si", 0.9, 0.3, 0.1456], ["Si", 0.8, 0.6, 0.1456], ["Si", 0.1, 0.7, 0.1456], ["C", 0.25, 0.25, 0.1092], ["C", 0.35, 0.95, 0.1092], ["C", 0.45, 0.65, 0.1092], ["C", 0.55, 0.35, 0.1092], ["C", 0.65, 0.05, 0.1092], ["C", 0.75, 0.75, 0.1092], ["C", 0.85, 0.45, 0.1092], ["C", 0.95, 0.15, 0.1092], ["C", 0.05, 0.85, 0.1092], ["C", 0.15, 0.55, 0.1092], ["Si", 0.0959, 0.2008, 0.0711], ["Si", 0.2017, 0.9015, 0.0704], ["Si", 0.3026, 0.599, 0.0744], ["Si", 0.3988, 0.296, 0.073], ["Si", 0.4953, 0.9971, 0.0705], ["Si", 0.5986, 0.6991, 0.073], ["Si", 0.7031, 0.398, 0.073], ["Si", 0.8034, 0.1005, 0.0714], ["Si", 0.8998, 0.8019, 0.0735], ["Si", 0.9981, 0.5025, 0.0742], ["C", 0.142, 0.0531, 0.0306], ["C", 0.4424, 0.1472, 0.0333], ["C", 0.3523, 0.4489, 0.0395], ["C", 0.6519, 0.5481, 0.0386], ["C", 0.5454, 0.8441, 0.0339], ["C", 0.8498, 0.9476, 0.0357], ["C", 0.7562, 0.251, 0.0335], ["C", 0.0463, 0.3578, 0.0373], ["C", 0.9493, 0.6525, 0.0383], ["C", 0.2564, 0.7444, 0.0369], ["Si", 0.9949, 0.9712, 0.9946], ["Si", 0.2812, 0.1298, 0.9932], ["Si", 0.1985, 0.4146, 0.0048], ["Si", 0.5073, 0.4809, 0.0043], ["Si", 0.4074, 0.7609, 0.9967], ["Si", 0.6974, 0.901, 0.0007], ["Si", 0.6006, 0.1943, 0.0011], ["Si", 0.9002, 0.3329, 0.9968], ["Si", 0.7952, 0.6134, 0.0033], ["Si", 0.1048, 0.6909, 0.0045], ["Zr", 0.7093, 0.9485, 0.8027], ["Al", 0.1525, 0.8498, 0.735], ["O", 0.7202, 0.5533, 0.4752], ["O", 0.1094, 0.3702, 0.868], ["O", 0.0141, 0.7406, 0.716], ["O", 0.5605, 0.9727, 0.6562], ["O", 0.4593, 0.291, 0.857], ["O", 0.3128, 0.431, 0.4627], ["O", 0.7487, 0.755, 0.9756], ["O", 0.2839, 0.0617, 0.6261], ["O", 0.5069, 0.5252, 0.7289], ["Al", 0.879, 0.6812, 0.7492], ["O", 0.2759, 0.4602, 0.8107], ["Al", 0.3846, 0.7569, 0.6946], ["O", 0.8145, 0.2974, 0.8734], ["O", 0.1508, 0.5524, 0.9765], ["Al", 0.6442, 0.3232, 0.8551], ["O", 0.7984, 0.9172, 0.8593], ["O", 0.2668, 0.4675, 0.6786], ["O", 0.6597, 0.3732, 0.5644], ["O", 0.249, 0.2874, 0.975], ["O", 0.8607, 0.5521, 0.5574], ["Al", 0.9201, 0.0891, 0.7214], ["O", 0.9635, 0.6313, 0.7983], ["O", 0.6392, 0.0837, 0.5266], ["O", 0.4467, 0.1569, 0.4623], ["O", 0.8419, 0.4492, 0.6393], ["Al", 0.4584, 0.1665, 0.8066], ["O", 0.419, 0.9093, 0.487], ["O", 0.3632, 0.214, 0.5452], ["Al", 0.6502, 0.1318, 0.661], ["O", 0.5542, 0.3409, 0.9753], ["O", 0.9217, 0.0126, 0.9478], ["O", 0.2308, 0.7441, 0.4629], ["O", 0.6453, 0.0474, 0.9754], ["O", 0.7824, 0.5421, 0.7258], ["O", 0.5901, 0.6601, 0.5647], ["O", 0.3934, 0.7457, 0.634], ["O", 0.1053, 0.9007, 0.884], ["Zr", 0.065, 0.4659, 0.7949], ["Al", 0.464, 0.5955, 0.6047], ["O", 0.9641, 0.6549, 0.4608], ["O", 0.9317, 0.324, 0.7889], ["Zr", 0.476, 0.5182, 0.7952], ["O", 0.767, 0.033, 0.6963], ["Al", 0.1717, 0.0127, 0.8387], ["O", 0.3782, 0.4521, 0.5842], ["O", 0.5047, 0.4752, 0.5009], ["O", 0.1452, 0.2998, 0.6211], ["O", 0.4777, 0.2482, 0.6403], ["Al", 0.4521, 0.0649, 0.5216], ["Al", 0.3235, 0.2479, 0.6042], ["O", 0.875, 0.0626, 0.779], ["Al", 0.6743, 0.367, 0.6254], ["Al", 0.222, 0.0603, 0.6816], ["O", 0.364, 0.8207, 0.9498], ["Al", 0.638, 0.6069, 0.695], ["O", 0.3405, 0.9424, 0.8621], ["O", 0.8794, 0.9617, 0.4617], ["O", 0.7625, 0.8197, 0.7535], ["O", 0.2728, 0.0652, 0.9441], ["Al", 0.3769, 0.8669, 0.8108], ["O", 0.7316, 0.1851, 0.613], ["O", 0.0375, 0.3462, 0.4584], ["Al", 0.4135, 0.9328, 0.6232], ["O", 0.9974, 0.1189, 0.8597], ["Zr", 0.878, 0.6701, 0.6127], ["O", 0.968, 0.2664, 0.9531], ["Zr", 0.0124, 0.3921, 0.5718], ["O", 0.4975, 0.9917, 0.7914], ["O", 0.6768, 0.3014, 0.6887], ["O", 0.6397, 0.4791, 0.8286], ["O", 0.5503, 0.763, 0.7118], ["O", 0.5705, 0.5157, 0.6463], ["Al", 0.74, 0.2083, 0.5546], ["O", 0.2643, 0.1638, 0.8211], ["O", 0.6692, 0.8294, 0.4823], ["O", 0.4622, 0.2889, 0.7637], ["O", 0.822, 0.8449, 0.58], ["O", 0.4643, 0.6133, 0.9756], ["Al", 0.6767, 0.5237, 0.5315], ["O", 0.2536, 0.2206, 0.7038], ["Al", 0.8493, 0.3925, 0.6979], ["Zr", 0.4342, 0.3519, 0.6996], ["O", 0.7499, 0.7296, 0.6634], ["O", 0.2016, 0.8992, 0.7905], ["O", 0.1639, 0.4249, 0.5339], ["O", 0.911, 0.2461, 0.5438], ["O", 0.9599, 0.245, 0.6946], ["Al", 0.939, 0.965, 0.8926], ["O", 0.0639, 0.6276, 0.6339], ["O", 0.1566, 0.0557, 0.4601], ["O", 0.8397, 0.4784, 0.9746], ["O", 0.4583, 0.7133, 0.8086], ["O", 0.468, 0.9446, 0.5689], ["Al", 0.8613, 0.1954, 0.8211], ["O", 0.309, 0.9183, 0.7015], ["O", 0.7492, 0.253, 0.4603], ["O", 0.2526, 0.6868, 0.7259], ["O", 0.0719, 0.0015, 0.7095], ["Al", 0.1294, 0.6043, 0.6897], ["Al", 0.2757, 0.3218, 0.8502], ["Al", 0.1284, 0.3335, 0.6811], ["O", 0.6679, 0.1697, 0.8199], ["Al", 0.2663, 0.9138, 0.9148], ["O", 0.0661, 0.8259, 0.9753], ["Zr", 0.6539, 0.8637, 0.5464], ["Al", 0.344, 0.4015, 0.5278], ["O", 0.0439, 0.465, 0.719], ["Al", 0.6816, 0.8731, 0.6926], ["Al", 0.9799, 0.2791, 0.8965]]}, "definitions": "The barrier for holes is the channel's valence edge less the insulator's, and that for electrons is the insulator's conduction edge less the channel's. By our own rule, the glass's valence edge passes over one filled level for every 20 anions, which in oxides usually puts it 0.2 to 0.7 eV under the highest, and with nitrogen can put it further. Its conduction edge passes over up to as many empty levels that are spread over fewer than ten atoms.", "run_times": ["r²SCAN and HSE06 on the channel's crystal in our DFT code (8 atoms): 9 s on 16 vCPUs (AMD EPYC).", "melt, quench and vibrations of the glass with PET-MAD, 6 runs (117 atoms): 1,742 to 2,036 s each on 4 vCPUs (AMD EPYC).", "r²SCAN relaxation of the glass in our DFT code, 6 runs (117 atoms): 76 to 155 s each on 16 vCPUs (AMD EPYC).", "levels of the glass in our DFT code, once with HSE06 and twice with dielectric-dependent PBE0, 6 runs (117 atoms): 183 to 351 s each on 16 vCPUs (AMD EPYC, Intel Xeon).", "melt and quench of the insulator on the channel with PET-MAD, 10 runs (241 atoms): 637 to 1,521 s each on 16 vCPUs (AMD EPYC, Intel Xeon).", "r²SCAN relaxation of the stack in our DFT code, 10 runs (241 atoms): 61 to 133 s each on 16 vCPUs (AMD EPYC, Intel Xeon)."]}